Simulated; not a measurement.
{"series": "Binding of CH₂N₅⁻, to give Ga(III) with n × 5-aminotetrazolate, at a net charge of +3 − n", "what_changes": "the number of ligands, n", "about": "These values are gathered from the members' own records, and the series may have further members that aren't given here. A pair of members is compared in the methods that have both. The methods disagree on it if two put it in opposite orders, each by more than any stated margin, and it's otherwise too close to tell if one is within that margin. Signs are counted likewise. A percentage is null where the mean size is within the margin. Agreement between methods doesn't show that they're right.", "quantities": [{"quantity": "log₁₀ K of binding, with 12 outer waters", "methods_and_checks": ["Single points in def2-TZVPD and SMD water, with any CCSD(T) in a local approximation (DLPNO) and near its basis limit, on B3LYP-D4's structures and vibrations of the lowest forms that a learned potential proposed, at 25 °C. Any CCSD(T) has ωB97M-V's outer waters. All methods share their arrangements, which scatter by about 6 kJ/mol a solute, so small differences between members may be chance. Against 553 binding constants that were measured, or follow from measured constants, ωB97M-V's values with 12 outer waters were 2.5 powers of ten off on average (50% of their mean size), with a mean error of +1.8. The other methods' average misses were: PBE0-D3(BJ) 3.3, r²SCAN-D4 2.9, CCSD(T) 2.5 (on 131). Between like-charged cases that differ only in the ion or the ligand, the 2741 changes were off by 67% of their measured mean size, and 92% of the 1754 of a power of ten or more had the right sign. Within one oxidation state, the 2708 changes were off by 67% of their measured mean size, and 92% of the 1736 of a power of ten or more had the right sign. The check of ωB97M-V, whose marks were 2 powers of ten, 50% and 85%, was missed."], "members": [{"member": "n = 1", "note": "[Ga(H₂O)₆]³⁺ + CH₂N₅⁻ ⇌ [Ga(CH₃N₅)(OH)(H₂O)₄]²⁺ + H₂O.", "ωB97M-V": 4.3, "PBE0-D3(BJ)": 4.9, "r²SCAN-D4": 4.8, "CCSD(T)": 3.8}, {"member": "n = 2", "note": "[Ga(CH₃N₅)(OH)(H₂O)₄]²⁺ + CH₂N₅⁻ ⇌ [Ga(CH₃N₅)₂(OH)₂(H₂O)₂]⁺ + H₂O. Its record lists a doubt.", "ωB97M-V": 2.9, "PBE0-D3(BJ)": 1.7, "r²SCAN-D4": 2.2}], "agreement": {"margin": 0.5, "all methods": {"on_each_member's_sign": {"agree": 2, "disagree": 0}, "on_each_pair's_order": {"agree": 1, "disagree": 0}}, "PBE0-D3(BJ) against ωB97M-V": {"on_each_member's_sign": {"agree": 2, "disagree": 0}, "on_each_pair's_order": {"agree": 1, "disagree": 0}, "mean_difference": -0.3, "mean_absolute_difference_as_percent_of_the_mean_size": 25.0, "mean_absolute_difference_in_changes_between_members_as_percent_of_their_mean_size": 128.6}, "r²SCAN-D4 against ωB97M-V": {"on_each_member's_sign": {"agree": 2, "disagree": 0}, "on_each_pair's_order": {"agree": 1, "disagree": 0}, "mean_difference": -0.1, "mean_absolute_difference_as_percent_of_the_mean_size": 16.7, "mean_absolute_difference_in_changes_between_members_as_percent_of_their_mean_size": 85.7}}}, {"quantity": "log₁₀ K of binding, with no outer waters", "methods_and_checks": ["Single points in def2-TZVPD and SMD water, with any CCSD(T) in a local approximation (DLPNO) and near its basis limit, on B3LYP-D4's structures and vibrations of the lowest forms that a learned potential proposed, at 25 °C. Each species' form was chosen by ωB97M-V, allowing for outer waters, and so needn't be its lowest without them, or in another method. Against 553 binding constants that were measured, or follow from measured constants, ωB97M-V's values with no outer waters were 9.3 powers of ten off on average (185% of their mean size), with a mean error of +9.3. The other methods' average misses were: PBE0-D3(BJ) 10.0, r²SCAN-D4 10.1, LC-ωPBE-D3(BJ) 10.4, CCSD(T) 9.1 (on 188). Between like-charged cases that differ only in the ion or the ligand, the 2741 changes were off by 121% of their measured mean size, and 93% of the 1754 of a power of ten or more had the right sign. Within one oxidation state, the 2708 changes were off by 120% of their measured mean size, and 93% of the 1736 of a power of ten or more had the right sign. The check of ωB97M-V, whose marks were 2 powers of ten, 50% and 85%, was missed."], "members": [{"member": "n = 1", "note": "[Ga(H₂O)₆]³⁺ + CH₂N₅⁻ ⇌ [Ga(CH₃N₅)(OH)(H₂O)₄]²⁺ + H₂O.", "ωB97M-V": 14.8, "PBE0-D3(BJ)": 16.5, "r²SCAN-D4": 16.1, "LC-ωPBE-D3(BJ)": 16.7, "CCSD(T)": 14.3}, {"member": "n = 2", "note": "[Ga(CH₃N₅)(OH)(H₂O)₄]²⁺ + CH₂N₅⁻ ⇌ [Ga(CH₃N₅)₂(OH)₂(H₂O)₂]⁺ + H₂O. Its record lists a doubt.", "ωB97M-V": 8.9, "PBE0-D3(BJ)": 10.2, "r²SCAN-D4": 10.1, "LC-ωPBE-D3(BJ)": 10.7}], "agreement": {"margin": 0.5, "all methods": {"on_each_member's_sign": {"agree": 2, "disagree": 0}, "on_each_pair's_order": {"agree": 1, "disagree": 0}}, "PBE0-D3(BJ) against ωB97M-V": {"on_each_member's_sign": {"agree": 2, "disagree": 0}, "on_each_pair's_order": {"agree": 1, "disagree": 0}, "mean_difference": 1.5, "mean_absolute_difference_as_percent_of_the_mean_size": 12.7, "mean_absolute_difference_in_changes_between_members_as_percent_of_their_mean_size": 6.8}, "r²SCAN-D4 against ωB97M-V": {"on_each_member's_sign": {"agree": 2, "disagree": 0}, "on_each_pair's_order": {"agree": 1, "disagree": 0}, "mean_difference": 1.25, "mean_absolute_difference_as_percent_of_the_mean_size": 10.5, "mean_absolute_difference_in_changes_between_members_as_percent_of_their_mean_size": 1.7}, "LC-ωPBE-D3(BJ) against ωB97M-V": {"on_each_member's_sign": {"agree": 2, "disagree": 0}, "on_each_pair's_order": {"agree": 1, "disagree": 0}, "mean_difference": 1.85, "mean_absolute_difference_as_percent_of_the_mean_size": 15.6, "mean_absolute_difference_in_changes_between_members_as_percent_of_their_mean_size": 1.7}}}, {"quantity": "the product's shortest bond from the centre to that ligand, in Å", "methods_and_checks": ["B3LYP-D4 in C-PCM water, with no outer waters. Each species' form was chosen by ωB97M-V, allowing for outer waters, and so needn't be its lowest without them, or in another method."], "members": [{"member": "n = 1", "note": "In [Ga(CH₃N₅)(OH)(H₂O)₄]²⁺.", "B3LYP-D4": 2.036}, {"member": "n = 2", "note": "In [Ga(CH₃N₅)₂(OH)₂(H₂O)₂]⁺.", "B3LYP-D4": 2.082}]}]}